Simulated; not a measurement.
{"formula": "Nb2CoRh", "space_group": "P4/mmm", "property": "electric field gradients and quadrupole couplings", "method": {"name": "r²SCAN", "program": "dft", "known_error": "In our tests on 74 crystals, none a known magnet or with a U, 83 quadrupole couplings lay typically 10% from the measured ones, but small ones can be far off, and in four salts with nearly degenerate d orbitals Fe's Mössbauer splittings were mostly 1.6 to 3 times too large."}, "notes": ["The gradients are for atoms at rest. Vzz is the tensor's principal value of largest size. A coupling is the size of eQVzz/h, for the isotope's tabulated quadrupole moment Q (Stone, IAEA, INDC(NDS)-0833, 2021).", "The gradients are those of the magnetic state, whose order, uneven filling of the orbitals or slight distortion can give a site a gradient or an asymmetry that the structure's symmetry forbids. Where it makes a site's atoms differ, the largest is given. An NQR line leaves out the hyperfine field of that order, which would split it.", "The remaining notes are on the crystal's structure and ground state.", "r²SCAN puts the magnetic metals Cr, Fe and Co too low in energy beside many of their compounds, so one that has been made can seem unstable, most of all where that element is among its competing phases.", "r²SCAN can give a metal moments that are too large, or that the real one lacks, and can choose the wrong order."], "caution": "Some of these results are doubtful; see the notes after them.", "values": {"sites": {"Nb": {"Vzz_1e21_V_per_m2": -0.7, "asymmetry": 0.0, "Vzz_axis": "along c", "isotope": "93Nb", "quadrupole_coupling_size_MHz": 5.44, "highest_NQR_line_MHz": 0.906}, "Co": {"Vzz_1e21_V_per_m2": -1.1, "asymmetry": 0.0, "isotope": "59Co", "quadrupole_coupling_size_MHz": 11.1, "highest_NQR_line_MHz": 2.38}, "Rh": {"Vzz_1e21_V_per_m2": 5.02, "asymmetry": 0.0}}}, "structure": {"cell": {"a": 2.868, "c": 7.316}, "sites": [["Nb", "2g", 0, 0, 0.2381], ["Co", "1c", 0.5, 0.5, 0], ["Rh", "1d", 0.5, 0.5, 0.5]], "relaxed_in": "r²SCAN", "starting_structure": "a calculated one from the Alexandria database"}, "ground_state": {"method": "r²SCAN", "program": "dft", "energy_above_hull_meV_per_atom": 53, "magnetic_order": "antiferromagnetic"}, "notes_on_the_results": {"notes": ["At Nb, a coarser mesh of k-points changes the gradient by 12%.", "By Löwdin's projections, Nb's d orbitals hold 4.35 electrons, and dxy + dx²−y² − (dxz + dyz)/2 − dz² is +0.12, with z along the axis of Vzz. These counts move charge from anions to cations, so they compare only between sites with like neighbours, and to about 0.03 electron. A positive imbalance makes Vzz more positive, but uneven p orbitals, which aren't counted, often outweigh it.", "At Co and Rh, a coarser mesh of k-points may change the gradient by up to a quarter, or by 0.04 × 10²¹ V/m² where it is small."]}, "run_times": {"this_property": ["r²SCAN single point with electric field gradients, 2 runs (8 atoms, spin-polarised): 31 s (1,452 k-points) and 60 s (3,136 k-points) on 16 vCPUs (Intel Xeon).", "r²SCAN single point (8 atoms, 720 k-points, spin-polarised): 50 s on 4 vCPUs (Intel Xeon).", "Together these used 28 vCPU-minutes."]}}